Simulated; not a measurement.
{"formula": "SrCo(AsO4)(OH)", "space_group": "P2_12_12_1", "property": "infrared spectrum", "method": {"name": "r²SCAN+U (U = 2.3 eV on Co), from the harmonic vibrations at Γ and the Born charges, with those charges from Berry phases, and with the electronic permittivity in HSE06", "program": "dft", "known_error": "In our tests of r²SCAN on 200 measured infrared and Raman lines of 41 crystals, half of the frequencies were within 1.6% and nine in ten within 7%, soft ones worst, but no intensity was compared with a measurement; none of those tests was on a magnet."}, "notes": ["In our tests HSE06's electronic permittivity was 5% below the measured one in MnO, and 7 to 25% below PBEsol+U's in four oxides.", "By symmetry, the optical modes are 27A, seen in Raman spectra alone; and 26B1 + 26B2 + 26B3, seen in both Raman and infrared spectra.", "Only a few kinds of bond are examined in naming a mode's motion, so it may also stretch others.", "The lines are at their harmonic, transverse frequencies. Stability away from Γ wasn't calculated. Intensities are areas, averaged over directions and for a mole of the formula as it's written. A relative one has the largest as 100, and is null where symmetry forbids the line. Brackets give the direction of the field that is absorbed. Only the main shares of the kinetic energy are given.", "Harmonic stretches of bonds to H lie several per cent above the real ones.", "The remaining notes are on the crystal's structure and ground state.", "In our tests on oxides, the gap in r²SCAN with a U missed measured ones by 0.5 eV on average, and was about as often too wide as too narrow.", "r²SCAN+U can choose the wrong magnetic order, or give one to a crystal that really has none."], "values": {"infrared_active_lines": 78, "strongest_line_cm-1": 3514, "its_intensity_km_per_mol": 1060, "total_intensity_km_per_mol": 5385, "highest_polar_longitudinal_frequency_cm-1": 3537, "lines": [{"frequency_cm-1": 78, "symmetry": "A", "relative_intensity": null, "raman_active": true, "kinetic_energy": "Sr 52%, As 25%, O 19%"}, {"frequency_cm-1": 82, "symmetry": "B1 (∥ c)", "relative_intensity": 0, "raman_active": true, "kinetic_energy": "Sr 60%, As 23%"}, {"frequency_cm-1": 97, "symmetry": "B2 (∥ b)", "relative_intensity": 0, "raman_active": true, "kinetic_energy": "Sr 48%, O 18%, As 17%"}, {"frequency_cm-1": 100, "symmetry": "A", "relative_intensity": null, "raman_active": true, "kinetic_energy": "Co 46%, Sr 40%"}, {"frequency_cm-1": 103, "symmetry": "B1 (∥ c)", "relative_intensity": 0, "raman_active": true, "kinetic_energy": "Sr 36%, Co 33%, O 23%"}, {"frequency_cm-1": 104, "symmetry": "B3 (∥ a)", "relative_intensity": 0, "raman_active": true, "kinetic_energy": "Co 58%, Sr 32%"}, {"frequency_cm-1": 113, "symmetry": "A", "relative_intensity": null, "raman_active": true, "kinetic_energy": "Sr 56%, Co 21%"}, {"frequency_cm-1": 116, "symmetry": "A", "relative_intensity": null, "raman_active": true, "kinetic_energy": "Sr 46%, O 20%, As 19%"}, {"frequency_cm-1": 117, "symmetry": "B2 (∥ b)", "relative_intensity": 0, "raman_active": true, "kinetic_energy": "Sr 92%"}, {"frequency_cm-1": 125, "symmetry": "A", "relative_intensity": null, "raman_active": true, "kinetic_energy": "Co 41%, O 39%"}, {"frequency_cm-1": 125, "symmetry": "B3 (∥ a)", "relative_intensity": 0, "raman_active": true, "kinetic_energy": "O 36%, Co 26%, As 23%"}, {"frequency_cm-1": 130, "symmetry": "B2 (∥ b)", "relative_intensity": 1, "raman_active": true, "kinetic_energy": "Sr 58%, Co 20%"}, {"frequency_cm-1": 134, "symmetry": "B3 (∥ a)", "relative_intensity": 0, "raman_active": true, "kinetic_energy": "Sr 48%, O 20%, As 17%"}, {"frequency_cm-1": 135, "symmetry": "B1 (∥ c)", "relative_intensity": 0, "raman_active": true, "kinetic_energy": "Sr 32%, Co 31%, As 21%"}, {"frequency_cm-1": 137, "symmetry": "A", "relative_intensity": null, "raman_active": true, "kinetic_energy": "O 36%, As 29%, Co 22%"}, {"frequency_cm-1": 147, "symmetry": "B3 (∥ a)", "relative_intensity": 0, "raman_active": true, "kinetic_energy": "Sr 59%, Co 21%"}, {"frequency_cm-1": 150, "symmetry": "A", "relative_intensity": null, "raman_active": true, "kinetic_energy": "Co 72%, O 24%"}, {"frequency_cm-1": 152, "symmetry": "B2 (∥ b)", "relative_intensity": 1, "raman_active": true, "kinetic_energy": "As 51%, O 38%", "motion": "shifts AsO₄ groups"}, {"frequency_cm-1": 153, "symmetry": "B3 (∥ a)", "relative_intensity": 0, "raman_active": true, "kinetic_energy": "Co 65%, Sr 24%"}, {"frequency_cm-1": 161, "symmetry": "A", "relative_intensity": null, "raman_active": true, "kinetic_energy": "Sr 28%, O 26%, As 26%"}, {"frequency_cm-1": 161, "symmetry": "B3 (∥ a)", "relative_intensity": 3, "raman_active": true, "kinetic_energy": "As 28%, O 28%, Co 26%"}, {"frequency_cm-1": 163, "symmetry": "B1 (∥ c)", "relative_intensity": 0, "raman_active": true, "kinetic_energy": "Sr 43%, Co 34%"}, {"frequency_cm-1": 170, "symmetry": "B1 (∥ c)", "relative_intensity": 0, "raman_active": true, "kinetic_energy": "As 36%, O 34%, Sr 23%", "motion": "shifts AsO₄ groups"}, {"frequency_cm-1": 172, "symmetry": "B2 (∥ b)", "relative_intensity": 6, "raman_active": true, "kinetic_energy": "As 40%, O 26%, Co 19%", "motion": "shifts AsO₄ groups"}, {"frequency_cm-1": 176, "symmetry": "B3 (∥ a)", "relative_intensity": 9, "raman_active": true, "kinetic_energy": "O 38%, Sr 34%, Co 17%"}, {"frequency_cm-1": 178, "symmetry": "B1 (∥ c)", "relative_intensity": 0, "raman_active": true, "kinetic_energy": "O 29%, As 29%, Sr 22%"}, {"frequency_cm-1": 180, "symmetry": "A", "relative_intensity": null, "raman_active": true, "kinetic_energy": "Sr 42%, As 28%, O 28%"}, {"frequency_cm-1": 186, "symmetry": "B2 (∥ b)", "relative_intensity": 2, "raman_active": true, "kinetic_energy": "Co 71%"}, {"frequency_cm-1": 192, "symmetry": "B3 (∥ a)", "relative_intensity": 4, "raman_active": true, "kinetic_energy": "As 40%, O 31%, Sr 24%", "motion": "shifts AsO₄ groups"}, {"frequency_cm-1": 194, "symmetry": "A", "relative_intensity": null, "raman_active": true, "kinetic_energy": "O 65%, As 20%"}, {"frequency_cm-1": 195, "symmetry": "B2 (∥ b)", "relative_intensity": 1, "raman_active": true, "kinetic_energy": "O 82%", "motion": "turns AsO₄ groups"}, {"frequency_cm-1": 196, "symmetry": "B3 (∥ a)", "relative_intensity": 3, "raman_active": true, "kinetic_energy": "O 87%", "motion": "turns AsO₄ groups"}, {"frequency_cm-1": 201, "symmetry": "B1 (∥ c)", "relative_intensity": 22, "raman_active": true, "kinetic_energy": "O 39%, Co 23%, Sr 21%"}, {"frequency_cm-1": 208, "symmetry": "B1 (∥ c)", "relative_intensity": 6, "raman_active": true, "kinetic_energy": "O 66%, Co 20%"}, {"frequency_cm-1": 211, "symmetry": "B2 (∥ b)", "relative_intensity": 1, "raman_active": true, "kinetic_energy": "O 42%, Co 21%, As 18%"}, {"frequency_cm-1": 224, "symmetry": "B3 (∥ a)", "relative_intensity": 2, "raman_active": true, "kinetic_energy": "O 73%, As 15%", "motion": "turns AsO₄ groups"}, {"frequency_cm-1": 230, "symmetry": "B1 (∥ c)", "relative_intensity": 2, "raman_active": true, "kinetic_energy": "O 86%", "motion": "turns AsO₄ groups"}, {"frequency_cm-1": 230, "symmetry": "B2 (∥ b)", "relative_intensity": 0, "raman_active": true, "kinetic_energy": "O 72%, Co 18%", "motion": "turns AsO₄ groups"}, {"frequency_cm-1": 233, "symmetry": "A", "relative_intensity": null, "raman_active": true, "kinetic_energy": "O 89%", "motion": "turns AsO₄ groups"}, {"frequency_cm-1": 234, "symmetry": "B2 (∥ b)", "relative_intensity": 3, "raman_active": true, "kinetic_energy": "O 53%, Co 45%"}, {"frequency_cm-1": 238, "symmetry": "B1 (∥ c)", "relative_intensity": 2, "raman_active": true, "kinetic_energy": "Co 52%, O 32%"}, {"frequency_cm-1": 259, "symmetry": "B2 (∥ b)", "relative_intensity": 2, "raman_active": true, "kinetic_energy": "O 83%, Co 15%", "motion": "turns AsO₄ groups"}, {"frequency_cm-1": 281, "symmetry": "B1 (∥ c)", "relative_intensity": 0, "raman_active": true, "kinetic_energy": "O 94%", "motion": "turns AsO₄ groups"}, {"frequency_cm-1": 293, "symmetry": "A", "relative_intensity": null, "raman_active": true, "kinetic_energy": "O 86%", "motion": "turns AsO₄ groups"}, {"frequency_cm-1": 297, "symmetry": "B3 (∥ a)", "relative_intensity": 0, "raman_active": true, "kinetic_energy": "O 96%", "motion": "turns AsO₄ groups"}, {"frequency_cm-1": 314, "symmetry": "A", "relative_intensity": null, "raman_active": true, "kinetic_energy": "O 92%"}, {"frequency_cm-1": 328, "symmetry": "B3 (∥ a)", "relative_intensity": 0, "raman_active": true, "kinetic_energy": "O 90%"}, {"frequency_cm-1": 329, "symmetry": "B1 (∥ c)", "relative_intensity": 1, "raman_active": true, "kinetic_energy": "O 97%", "motion": "bends AsO₄ groups"}, {"frequency_cm-1": 336, "symmetry": "B3 (∥ a)", "relative_intensity": 0, "raman_active": true, "kinetic_energy": "O 87%", "motion": "bends AsO₄ groups"}, {"frequency_cm-1": 341, "symmetry": "B2 (∥ b)", "relative_intensity": 0, "raman_active": true, "kinetic_energy": "O 87%"}, {"frequency_cm-1": 342, "symmetry": "A", "relative_intensity": null, "raman_active": true, "kinetic_energy": "O 92%", "motion": "bends AsO₄ groups"}, {"frequency_cm-1": 348, "symmetry": "B2 (∥ b)", "relative_intensity": 3, "raman_active": true, "kinetic_energy": "O 93%", "motion": "bends AsO₄ groups"}, {"frequency_cm-1": 353, "symmetry": "A", "relative_intensity": null, "raman_active": true, "kinetic_energy": "O 87%", "motion": "bends AsO₄ groups"}, {"frequency_cm-1": 358, "symmetry": "B2 (∥ b)", "relative_intensity": 25, "raman_active": true, "kinetic_energy": "O 79%, As 17%", "motion": "bends AsO₄ groups"}, {"frequency_cm-1": 364, "symmetry": "B1 (∥ c)", "relative_intensity": 5, "raman_active": true, "kinetic_energy": "O 85%"}, {"frequency_cm-1": 376, "symmetry": "B3 (∥ a)", "relative_intensity": 0, "raman_active": true, "kinetic_energy": "O 92%", "motion": "bends AsO₄ groups"}, {"frequency_cm-1": 379, "symmetry": "B1 (∥ c)", "relative_intensity": 15, "raman_active": true, "kinetic_energy": "O 82%", "motion": "bends AsO₄ groups"}, {"frequency_cm-1": 382, "symmetry": "A", "relative_intensity": null, "raman_active": true, "kinetic_energy": "O 91%", "motion": "bends AsO₄ groups"}, {"frequency_cm-1": 387, "symmetry": "B2 (∥ b)", "relative_intensity": 5, "raman_active": true, "kinetic_energy": "O 93%", "motion": "bends AsO₄ groups"}, {"frequency_cm-1": 395, "symmetry": "B1 (∥ c)", "relative_intensity": 7, "raman_active": true, "kinetic_energy": "O 85%", "motion": "bends AsO₄ groups"}, {"frequency_cm-1": 403, "symmetry": "B2 (∥ b)", "relative_intensity": 0, "raman_active": true, "kinetic_energy": "O 85%", "motion": "bends AsO₄ groups"}, {"frequency_cm-1": 404, "symmetry": "A", "relative_intensity": null, "raman_active": true, "kinetic_energy": "O 84%"}, {"frequency_cm-1": 409, "symmetry": "B3 (∥ a)", "relative_intensity": 0, "raman_active": true, "kinetic_energy": "O 95%", "motion": "shifts OH groups"}, {"frequency_cm-1": 412, "symmetry": "B1 (∥ c)", "relative_intensity": 0, "raman_active": true, "kinetic_energy": "O 81%, As 17%", "motion": "bends AsO₄ groups"}, {"frequency_cm-1": 423, "symmetry": "A", "relative_intensity": null, "raman_active": true, "kinetic_energy": "O 82%", "motion": "bends AsO₄ groups"}, {"frequency_cm-1": 424, "symmetry": "B3 (∥ a)", "relative_intensity": 20, "raman_active": true, "kinetic_energy": "O 80%", "motion": "bends AsO₄ groups"}, {"frequency_cm-1": 429, "symmetry": "B3 (∥ a)", "relative_intensity": 7, "raman_active": true, "kinetic_energy": "O 85%", "motion": "bends AsO₄ groups"}, {"frequency_cm-1": 441, "symmetry": "B2 (∥ b)", "relative_intensity": 3, "raman_active": true, "kinetic_energy": "O 83%", "motion": "bends AsO₄ groups"}, {"frequency_cm-1": 445, "symmetry": "A", "relative_intensity": null, "raman_active": true, "kinetic_energy": "O 86%"}, {"frequency_cm-1": 453, "symmetry": "B3 (∥ a)", "relative_intensity": 2, "raman_active": true, "kinetic_energy": "O 86%", "motion": "bends AsO₄ groups"}, {"frequency_cm-1": 455, "symmetry": "B1 (∥ c)", "relative_intensity": 4, "raman_active": true, "kinetic_energy": "O 85%", "motion": "bends AsO₄ groups"}, {"frequency_cm-1": 465, "symmetry": "B1 (∥ c)", "relative_intensity": 2, "raman_active": true, "kinetic_energy": "O 87%", "motion": "stretches Co–O"}, {"frequency_cm-1": 474, "symmetry": "B2 (∥ b)", "relative_intensity": 0, "raman_active": true, "kinetic_energy": "O 90%", "motion": "stretches Co–O"}, {"frequency_cm-1": 498, "symmetry": "A", "relative_intensity": null, "raman_active": true, "kinetic_energy": "O 74%, Co 21%", "motion": "shifts OH groups"}, {"frequency_cm-1": 499, "symmetry": "B3 (∥ a)", "relative_intensity": 7, "raman_active": true, "kinetic_energy": "O 75%, Co 21%", "motion": "shifts OH groups"}, {"frequency_cm-1": 508, "symmetry": "B1 (∥ c)", "relative_intensity": 0, "raman_active": true, "kinetic_energy": "O 70%, Co 28%", "motion": "shifts OH groups"}, {"frequency_cm-1": 509, "symmetry": "B2 (∥ b)", "relative_intensity": 6, "raman_active": true, "kinetic_energy": "O 68%, Co 30%", "motion": "shifts OH groups"}, {"frequency_cm-1": 742, "symmetry": "A", "relative_intensity": null, "raman_active": true, "kinetic_energy": "O 82%, As 18%", "motion": "stretches As–O antisymmetrically"}, {"frequency_cm-1": 745, "symmetry": "B2 (∥ b)", "relative_intensity": 48, "raman_active": true, "kinetic_energy": "O 84%", "motion": "stretches As–O antisymmetrically"}, {"frequency_cm-1": 746, "symmetry": "B1 (∥ c)", "relative_intensity": 21, "raman_active": true, "kinetic_energy": "O 80%, As 20%", "motion": "stretches As–O antisymmetrically"}, {"frequency_cm-1": 766, "symmetry": "B3 (∥ a)", "relative_intensity": 0, "raman_active": true, "kinetic_energy": "O 86%", "motion": "stretches As–O"}, {"frequency_cm-1": 772, "symmetry": "A", "relative_intensity": null, "raman_active": true, "kinetic_energy": "O 79%, As 20%", "motion": "stretches As–O antisymmetrically"}, {"frequency_cm-1": 772, "symmetry": "B3 (∥ a)", "relative_intensity": 43, "raman_active": true, "kinetic_energy": "O 80%, As 19%", "motion": "stretches As–O antisymmetrically"}, {"frequency_cm-1": 774, "symmetry": "B1 (∥ c)", "relative_intensity": 7, "raman_active": true, "kinetic_energy": "O 86%", "motion": "stretches As–O"}, {"frequency_cm-1": 775, "symmetry": "B2 (∥ b)", "relative_intensity": 0, "raman_active": true, "kinetic_energy": "O 82%, As 17%", "motion": "stretches As–O antisymmetrically"}, {"frequency_cm-1": 779, "symmetry": "B1 (∥ c)", "relative_intensity": 21, "raman_active": true, "kinetic_energy": "O 83%, As 17%", "motion": "stretches As–O antisymmetrically"}, {"frequency_cm-1": 783, "symmetry": "A", "relative_intensity": null, "raman_active": true, "kinetic_energy": "O 90%", "motion": "stretches As–O"}, {"frequency_cm-1": 786, "symmetry": "B2 (∥ b)", "relative_intensity": 0, "raman_active": true, "kinetic_energy": "O 82%, As 15%", "motion": "stretches As–O antisymmetrically"}, {"frequency_cm-1": 805, "symmetry": "B3 (∥ a)", "relative_intensity": 6, "raman_active": true, "kinetic_energy": "O 90%", "motion": "stretches As–O"}, {"frequency_cm-1": 810, "symmetry": "A", "relative_intensity": null, "raman_active": true, "kinetic_energy": "O 89%", "motion": "stretches As–O"}, {"frequency_cm-1": 815, "symmetry": "B2 (∥ b)", "relative_intensity": 12, "raman_active": true, "kinetic_energy": "O 89%", "motion": "stretches As–O"}, {"frequency_cm-1": 822, "symmetry": "B1 (∥ c)", "relative_intensity": 13, "raman_active": true, "kinetic_energy": "O 88%", "motion": "stretches As–O"}, {"frequency_cm-1": 838, "symmetry": "B3 (∥ a)", "relative_intensity": 0, "raman_active": true, "kinetic_energy": "O 77%, As 20%", "motion": "stretches As–O antisymmetrically"}, {"frequency_cm-1": 889, "symmetry": "A", "relative_intensity": null, "raman_active": true, "kinetic_energy": "H 93%", "motion": "turns OH groups"}, {"frequency_cm-1": 901, "symmetry": "B3 (∥ a)", "relative_intensity": 2, "raman_active": true, "kinetic_energy": "H 91%", "motion": "turns OH groups"}, {"frequency_cm-1": 914, "symmetry": "B1 (∥ c)", "relative_intensity": 6, "raman_active": true, "kinetic_energy": "H 93%", "motion": "turns OH groups"}, {"frequency_cm-1": 925, "symmetry": "B2 (∥ b)", "relative_intensity": 3, "raman_active": true, "kinetic_energy": "H 89%", "motion": "turns OH groups"}, {"frequency_cm-1": 967, "symmetry": "B2 (∥ b)", "relative_intensity": 0, "raman_active": true, "kinetic_energy": "H 94%", "motion": "turns OH groups"}, {"frequency_cm-1": 967, "symmetry": "B1 (∥ c)", "relative_intensity": 1, "raman_active": true, "kinetic_energy": "H 94%", "motion": "turns OH groups"}, {"frequency_cm-1": 984, "symmetry": "B3 (∥ a)", "relative_intensity": 12, "raman_active": true, "kinetic_energy": "H 94%", "motion": "turns OH groups"}, {"frequency_cm-1": 988, "symmetry": "A", "relative_intensity": null, "raman_active": true, "kinetic_energy": "H 93%", "motion": "turns OH groups"}, {"frequency_cm-1": 3512, "symmetry": "B1 (∥ c)", "relative_intensity": 25, "raman_active": true, "kinetic_energy": "H 94%", "motion": "stretches O–H"}, {"frequency_cm-1": 3514, "symmetry": "B2 (∥ b)", "relative_intensity": 100, "raman_active": true, "kinetic_energy": "H 94%", "motion": "stretches O–H"}, {"frequency_cm-1": 3514, "symmetry": "A", "relative_intensity": null, "raman_active": true, "kinetic_energy": "H 94%", "motion": "stretches O–H"}, {"frequency_cm-1": 3519, "symmetry": "B3 (∥ a)", "relative_intensity": 0, "raman_active": true, "kinetic_energy": "H 94%", "motion": "stretches O–H"}]}, "structure": {"cell": {"a": 6.054, "b": 7.617, "c": 9.223}, "sites": [["Sr", "4a", 0.0264, 0.1358, 0.1675], ["Co", "4a", 0.2434, 0.2582, 0.5062], ["H", "4a", 0.0102, 0.9946, 0.4889], ["As", "4a", 0.0131, 0.6168, 0.6867], ["O", "4a", 0.0033, 0.104, 0.4344], ["O", "4a", 0.0088, 0.9408, 0.9284], ["O", "4a", 0.0673, 0.7876, 0.5751], ["O", "4a", 0.2293, 0.1414, 0.7224], ["O", "4a", 0.2377, 0.6053, 0.797]], "relaxed_in": "r²SCAN+U (U = 2.3 eV on Co)", "starting_structure": "a calculated one from the Materials Project"}, "ground_state": {"method": "r²SCAN+U", "program": "dft", "energy_above_hull_meV_per_atom": 0, "magnetic_order": "antiferromagnetic"}, "notes_on_the_results": {"notes": ["The Born charges, as means over directions and each element's atoms, are 2.53 for Sr, 2.24 for Co, 0.57 for H, 3.44 for As and −1.76 for O. A line's dipole needn't follow from the mean Born charges, since their principal values run from 0.25 to 1.13 for H and from −2.80 to −1.28 for O."]}, "run_times": {"this_property": ["r²SCAN+U finite-difference Γ-point phonons with their ground state (36 atoms, 24 k-points, spin-polarised): 86 min on 16 vCPUs (Intel Xeon).", "r²SCAN+U single point with Berry-phase polarisation, 55 runs (36 atoms, 36 k-points, spin-polarised): 24 s to 2.8 min each on 16 vCPUs, summing to 54 min.", "HSE06 single point (36 atoms, 8 k-points, spin-polarised): 15 min on 16 vCPUs (Intel Xeon).", "HSE06 DFPT permittivity and Born charges with their ground state (36 atoms, 8 k-points, further k-points of its own for the field's response, spin-polarised): 13 min on 32 vCPUs (Intel Xeon).", "Together these used 48 vCPU-hours."]}}